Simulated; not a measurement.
{"formula": "NbRuPt2", "space_group": "P4/mmm", "property": "Bader charges", "method": {"name": "r²SCAN, with Bader's analysis of the density", "program": "our DFT code", "known_error": "In our tests on over 100 crystals, our DFT code's and VASP's mean charges of an element differed by 0.01 e in the median, and by about 0.3 e at most, in perchlorates, where our DFT code's match a calculation with all the electrons."}, "notes": ["A Bader charge is not an oxidation state: in a salt it's usually smaller, and in an alloy it also counts how the atoms share the space.", "Our own script averages the atoms' charges, and gives any maximum of the density on a bond between two like atoms of a non-metal or metalloid to those atoms.", "Electrons between the atoms, as in an electride, count as an atom's unless the density has a maximum there.", "The values leave out spin–orbit coupling."], "structure": {"cell": {"a": 3.864, "c": 4.056}, "sites": [["Nb", "1a", 0, 0, 0], ["Ru", "1c", 0.5, 0.5, 0], ["Pt", "2e", 0, 0.5, 0.5]], "relaxed_in": "r²SCAN", "starting_structure": "a calculated one from the Alexandria database"}, "values": {"mean_charges_e": {"Nb": 1.59, "Ru": -0.14, "Pt": -0.73}, "mean_basin_volumes_Å3": {"Nb": 11.7, "Ru": 14.8, "Pt": 17.0}}, "ground_state": {"method": "r²SCAN", "program": "our DFT code", "energy_above_hull_meV_per_atom": 18, "magnetic_order": "none"}, "run_times": {"this_property": ["Our DFT code, r²SCAN single point with Bader charges (4 atoms, 3,528 k-points): 19 s on 4 vCPUs (AMD EPYC)."]}}